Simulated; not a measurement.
{"film": "Mo3Si", "face": "Mo₃Si(110)", "precursor": "Mo(CO)6", "co_reactants": ["SiHCl3", "H2"], "about": "A calculated cycle of thermal atomic layer deposition (ALD), in growth on one face of the film itself, so it says nothing of nucleation on another material. Its values are calculated, and use a measurement only where they say so. The precursor and the process may never have been tried, and volatility wasn't calculated. * marks an adsorbed species, (g) a gas and (s) a solid. Formulas show which atoms are joined, and no multiple bonds.", "caveat": "In rev-vdW-DF2's tests of this slab with Cl, CO and an adatom, a finer k-mesh than the energies' moved an energy of adsorption by up to 0.008 eV (0.5%), a wider cell (where the site was the same) by 0.005 eV (0.3%), and more held layers by 0.05 eV (3.1%), where the percentages are of those energies' mean size.", "series": ["Thermal ALD on Mo₃Si(110) with SiHCl3 and then H2, in which the metal's precursor changes", "Thermal ALD on Mo₃Si(110) from Mo(CO)6, in which the co-reactant changes", "Thermal ALD from Mo(CO)6 and SiHCl3 and then H2, in which the film or its face changes"], "conditions": "Mo(CO)6 at 10 Pa for 2 s, then SiHCl3 at 100 Pa for 10 s, then H2 at 100 Pa for 10 s, each followed by 5 s in vacuum.", "method": {"slab": "The slab was cut from the crystal at rev-vdW-DF2's lattice (a = 4.891 Å), and is 6.7 Å thick, with its lowest 44% of atoms held and Si outermost. In rev-vdW-DF2 it had the lowest surface energy of 15 endings of 5 low-index faces that aren't polar, each in its smallest cell, at chemical potentials midway between those of the film's equilibria with its two neighbouring solids.", "dft": "Plane-wave PAW DFT in our DFT code. Each adsorbed fragment and each step was calculated alone on a slab about 11 to 14 Å wide. Learned potentials proposed poses and paths, and rev-vdW-DF2 gave the structures and the adsorbates' harmonic vibrations. r²SCAN+rVV10, optB88-vdW and RPBE are single points on those. optB88-vdW is close kin to rev-vdW-DF2, so their agreement shows little. RPBE has no dispersion, and can leave a molecule unbound on those structures, which acts as a false barrier to its landing, so its kinetics means little for bulky precursors.", "network": "The steps were listed by rule: the loss of each ligand, the scissions of small fragments, chosen transfers of H and of ligands, and the ways to volatile products. A step outside that list may be faster. A metal complex or silane that any of our cycles doses is taken only in the pose in which it lands, even where a step makes it on the face. Some have a form that is lower by 0.2 to about 2 eV, so such a step can be far too slow. No step here joins C* to C2*, which can matter. ", "rates": "Harmonic transition-state theory, on the adsorbates' own modes less a saddle's lowest, with those under 50 cm⁻¹ raised to that, and ideal gases with their full entropy. There's no tunnelling, and equivalent paths count once. Diffusion and a molecule's landing in its adsorbed state are assumed to have no barrier. An atom joins or leaves a solid, with no barrier, as a bare adatom. On a flat face a lone one usually lies well above the solid, so the last ligand may leave more easily at a real step or island. A metal atom can also do so with one of the face's O, as at a kink, and in a further run with one halogen. Either can give etching, which may or may not be real. Where DFT's layers of a compound film's own elements, or of Al or Zn, gather into islands, atoms also pass straight between those and the solids, which can speed etching as well as growth, though a step's values are a lone adatom's. Other atoms first have to leave theirs.", "simulation": "Our own mean-field rate equations, with 15 sites a nm² and nothing fitted to measurements, ran from the clean face for up to 100 cycles. Residues can go on building up for thousands, so even a growth that isn't marked as still changing may later fall, or stop. By-products never return, one with a metal, Si or B but no C or H leaves no faster than its vapour pressure in that functional allows (where it isn't also a reactant, and the calculated solids and 100 Pa of O2 can make it up; RPBE's is often many powers of ten above the others', and can give false etching), and the face keeps its structure. In a cycle, residues stay on top and block the face, and a solid that their chemical potentials favour is only noted. The precursor was also run by itself, on the steps that all its cycles on this face share, and once more with its metal's carbides, nitrides, oxides and phosphides free to grow and one atomic layer of the film within reach. Any carbon of its own can also become graphite, with no barrier, in a third such run, and in no other. In those three its own O, and its N except on a nitride, are crowded as its other fragments are. No other solid has a surface of its own, so the model can miss the growth of an oxide that ends a real window. The cycles ended sooner only where they repeated exactly, or were very slow to integrate. Any others are marked as still changing if their deposit varied by over 5% plus 0.005 atoms a nm² in the last 30, unless they swing. A swing's mean can depend on the time steps. The metal and each calculated compound of the film's two elements can grow, with no barrier to nucleation or to mixing, though a bare metal atom reaches a compound only through its pure solid, and one atomic layer of the earlier film can react in each cycle, or in the whole of a reactant's run by itself. Many windows rest on that depth. Si or B that nothing takes up stays adsorbed, so its dose limits itself by assumption. Bare foreign adatoms that are under 1e-20 a site name no solid, unless the face also holds islands of them, or bare carbon chains.", "crowding": "A fragment's binding weakens as in DFT's layers of it, or of one with the same two or more atoms other than H, and steeply beyond the densest, which a small cell can make too sharp for a large ligand. Any other, and NH3, is raised by the layer's spreading pressure times its van der Waals footprint, and if it's volatile by at most its binding. Any attraction in DFT's layers is left out, unless single atoms gather into islands. A gas with a calculated vapour pressure counts as volatile above 1e-4 Pa, a sharp switch that can itself start or stop the growth. Only this cycle's own layers lend their curves, so another cycle on this face may crowd the same fragment differently. A molecule that may lie on top of the layer takes almost no room, so one that evaporates slowly can pile up past a layer. A metal complex's saddle is raised as its reactants are, and any other by the mean of its two sides. There are no hydrogen bonds between unlike species, so NH3 and H2O are hindered too much. In 5678 of our rev-vdW-DF2 calculations of a fragment or a saddle in a layer of another, made after this rule was chosen, the mean rise was 0.52 eV, and 0.80 eV by this rule, whose mean error was 0.50 eV (77% of the rises' mean size). 40% of those layers were of O, CO, Cl or F, and 75% on pure metals. A full layer can jam, since a step's products need their whole size in it, which can give a false lack of growth. Growth can be very sensitive to those sizes: making one residue 7% smaller cut one cycle's a hundredfold, and giving fragments that differ only in H their own sizes, in place of one, moved some onsets by over 200 K, in several functionals alike. The model also assumes that H crowds only H, that bare metal atoms crowd only each other, that a co-reactant's own O, N, halogen, Si, B, Al or Zn species crowd only each other (but for O beside a halide or oxide precursor), and that all the rest crowd each other. In DFT's layers those groups do crowd each other. The assumption stands in for a real layer's defects and for reactions on top of it, so the groups' amounts can add up to more than a real face holds. One further run has a single group."}, "checks_against_measurements": ["This model missed our pass mark against published processes (70% of each outcome right, and temperatures within 50 K, better than guessing their median and 75% in order). So did an earlier version, whose cases guided its changes. It ran at its own doses, on flat faces, and is fitted to no case, but wasn't built blind to any. Growth counted, self-limited or not, at any temperature that the paper tried, unless one foreign solid stayed favoured. The figures are rev-vdW-DF2's. Its new cases are too few for a pass. Of 6 processes that grew the metal, it grew it in 3, but all of those are just old cases with one more dose. In 6 that grew an oxide or a nitride, it grew no metal, but nothing else either. For 7 precursors, its temperatures of decomposition were a mean 219 K from the published ones (42% of the absolute temperature; +162 K with its sign), or 120 K (23%; +40 K) if their carbon can become graphite, against 85 K for guessing their median. Many of the published ones are only upper bounds, and one is disputed. On the old cases, which are no test of the changes, it grew the metal in 19 of the 24 that did (RPBE in 4, and rev-vdW-DF2 in 2 if every adsorbate crowds every other), and wrongly in 3 of the 11 that didn't. It was off by 78 K (16%; +58 K) in 18 lowest reported temperatures of growth, against 47 K for guessing, and by 267 K (50%; +255 K) in 8 of decomposition, or 126 K (24%; +37 K) with graphite, against 86 K. Temperatures outside 50 to 650 °C count as those ends, and without graphite 9 of the 15 precursors didn't decompose below 650 °C. Most of the processes that grew the metal burn the ligands of Ru, Rh or Ir, and none confirms the model's growth from a chloride, or of a silicide or an aluminide.", "Against the tabulated enthalpies of 26 whole reactions of 12 precursors (halides, carbonyls and RuO₄), for each molecule of precursor, the mean absolute error was 1.57 eV (47% of the mean size) in rev-vdW-DF2, 1.59 (47%) in r²SCAN+rVV10, 1.94 (57%) in optB88-vdW and 1.76 (52%) in RPBE. Every one was too far uphill in every method, so the methods' spread doesn't show this error. VASP repeated three of them in all but RPBE, and was a further 0.05 to 0.36 eV uphill (2% to 13% of the error). In rev-vdW-DF2, 93 differences between them of over 0.3 eV (5.1 on average) were 15% off, and 95% had the right sign. So rev-vdW-DF2 missed our pass mark (0.5 eV and 15%). For 3 that burn two precursors' ligands, the mean absolute error was 5.53 eV (8.9% of the mean size) in rev-vdW-DF2, 4.46 (7.1%) in r²SCAN+rVV10, 5.67 (9.1%) in optB88-vdW and 4.88 (7.8%) in RPBE. So rev-vdW-DF2 missed our pass mark (the same).", "Against 15 barriers of small molecules on Ru, Rh, Ir and NiAl, derived from measurements (three are those of functionals that match molecular beams, one of them RPBE), the mean absolute error was 0.41 eV (46% of the mean size) in rev-vdW-DF2, 0.50 (55%) in r²SCAN+rVV10, 0.35 (39%) in optB88-vdW and 0.16 (18%) in RPBE. On average rev-vdW-DF2 put the 7 from the gas 0.56 eV (77%) too low, the 5 splittings on the surface 0.29 eV (31%) too low and the 3 recombinations 0.28 eV (22%) too high. In rev-vdW-DF2, 29 differences between them of over 0.2 eV (0.87 on average) were 58% off, and 86% had the right sign. So rev-vdW-DF2 missed our pass mark (0.2 eV and 25%, with differences under 50% off and 85% right in sign). RPBE met it. Trends between faces are barely tested. No measured case had a halogen, a precursor or a large ligand, or was on Mo or a silicide.", "Against 9 binding energies of H, O and small molecules on Ru, Rh and Ir, derived from measurements, the mean absolute error was 0.33 eV (29% of the mean size) in rev-vdW-DF2, 0.49 (43%) in r²SCAN+rVV10, 0.33 (29%) in optB88-vdW and 0.29 (25%) in RPBE. In rev-vdW-DF2, all of them were too strong. RPBE's error is mostly that of NH₃ and two alkanes, which it binds too weakly or not at all. In rev-vdW-DF2, 7 differences between them of over 0.2 eV (0.61 on average) were 25% off, and 100% had the right sign. So rev-vdW-DF2 missed our pass mark (0.2 eV and 25%, with differences under 50% off and 85% right in sign). Trends between faces are barely tested. No measured case had a halogen, a precursor or a large ligand, or was on Mo or a compound."], "this_network": {"fragments": 61, "steps": {"with a saddle": 82, "with no saddle on their lowest proposed path": 4, "with an estimated top": 1, "dropped, since a fragment of theirs falls apart by itself": 1}, "layers": 16}, "how_steps_are_given": "Each functional's list is the reaction energy and the barrier (electronic, in eV), and log10 of the rate constant per second at 200, 300 and 400 °C. All are for the bare face, and count from reactants that lie apart, so crowding changes them. A rate is the constant times each reactant's coverage, and a landing's is for one site at its dose's pressure. The bonds and the prefactor are rev-vdW-DF2's, and the prefactor goes with the electronic barrier at 300 °C. The lists of fastest steps rank only scissions, chosen transfers and desorption, and not additions or most other reverse steps, which may be faster.", "cycle": {"simulation": "rev-vdW-DF2's at 400 °C", "outcome": "no growth of Mo3Si", "route": "A closed route for one unit of film, which doesn't run at any useful rate. It's pieced together from the commonest steps in any of that simulation's cycles, with a preference for taking up a co-reactant and for ordinary by-products. On balance this route takes up no H2.", "net": {"reaction": "3 Mo(CO)6(g) + 2 SiHCl3(g) → Mo3Si(s) + SiCl4(g) + 18 CO(g) + 2 HCl(g)", "electronic energy, and free energy at 200, 300 and 400 °C with each gas at 1 bar, in eV": {"rev-vdW-DF2": [15.47, 3.68, 1.44, -0.77], "r²SCAN+rVV10": [15.98, 4.19, 1.95, -0.26], "optB88-vdW": [15.73, 3.94, 1.7, -0.51], "RPBE": [13.93, 2.14, -0.11, -2.32]}, "agreement": "The functionals disagree on the sign at 300 °C, where they differ by up to 2.06 eV, or 158% of its mean size.", "by_other_methods": {"about": "Enthalpy at 298 K, partly from measurement. The gases and the solid's free atoms are in each method, in Gaussians, with rev-vdW-DF2's vibrations. The atoms condense by their elements' measured enthalpies of sublimation (CRC Handbook, 2000), and a compound forms from its elements in rev-vdW-DF2. It has no spin–orbit coupling, whose lowering of a heavy atom would put deposition further downhill. No rate or simulation uses it. Against the tabulated enthalpies of 12 reductions of gaseous halides and oxides by H₂, the mean absolute error was 0.46 eV (20% of the mean size) in ωB97M-V, 0.55 (23%) in ωB97M(2) and 0.35 (15%) in CCSD(T). So ωB97M-V missed our pass mark (0.5 eV and 15%). On the 26 reactions by which the slabs' methods were checked, the mean absolute error was 0.72 eV (21% of the mean size) in ωB97M-V, 0.85 (25%) in ωB97M(2) and 0.32 (9.4%) in CCSD(T). On the 3 that burn ligands, the mean absolute error was 1.68 eV (2.7% of the mean size) in ωB97M-V, 1.68 (2.7%) in ωB97M(2) and 0.32 (2.1%) in CCSD(T) (on the 1 that gave a value). No scored case had Rh or Ir.", "enthalpy_at_25_°C_eV": {"CCSD(T)": 7.84, "ωB97M-V": 6.74, "ωB97M(2)": 9.34}}}, "doses": [{"dose": "Mo(CO)6", "sum": "3/5 MoSi2(s) + 3 Mo(CO)6(g) → 6/5 Mo3Si(s) + 18 CO(g)", "steps": [{"step": "Mo(CO)6(g) → Mo(CO)6*", "times": "3", "rev-vdW-DF2": [-0.39, 0.0, 3.7, 3.2, 2.9], "r²SCAN+rVV10": [-0.51, 0.0, 3.7, 3.7, 3.6], "optB88-vdW": [-0.53, 0.0, 3.7, 3.7, 3.6], "RPBE": [0.34, 0.34, -4.1, -3.2, -2.6]}, {"step": "Mo(CO)6* → Mo(CO)5* + CO*", "times": "3", "rev-vdW-DF2": [-2.21, 4.9, 6.1, 7.0], "r²SCAN+rVV10": [-2.17, 0.8, 3.9, 5.3, 6.3], "optB88-vdW": [-1.93, 4.1, 5.4, 6.4], "RPBE": [-1.06, 1.68, -5.4, -2.4, -0.3], "bonds_at_the_saddle": "Mo–C 2.46 Å", "log10_prefactor": 12.4}, {"step": "Mo(CO)5* → Mo(CO)4* + CO*", "times": "3", "rev-vdW-DF2": [-0.89, 0.28, 9.7, 10.3, 10.7], "r²SCAN+rVV10": [-0.93, 0.26, 10.0, 10.5, 10.9], "optB88-vdW": [-0.97, 0.21, 10.5, 10.9, 11.2], "RPBE": [-1.26, 0.05, 12.2, 12.3, 12.4], "bonds_at_the_saddle": "Mo–C 2.94 Å", "log10_prefactor": 12.8}, {"step": "Mo(CO)4* → Mo(CO)3* + CO*", "times": "3", "note": "Its lowest proposed path had no saddle. Any further barrier is the height of a pose on that path over the lowest one.", "rev-vdW-DF2": [-0.82, 8.8, 9.4, 9.8], "r²SCAN+rVV10": [-0.82, 0.36, 8.5, 9.1, 9.6], "optB88-vdW": [-0.74, 0.4, 8.1, 8.8, 9.3], "RPBE": [-0.69, 0.54, 6.5, 7.5, 8.2], "log10_prefactor": 12.3}, {"step": "Mo(CO)3* → Mo(CO)2* + CO*", "times": "3", "rev-vdW-DF2": [0.25, 0.51, 7.1, 8.0, 8.7], "r²SCAN+rVV10": [0.32, 0.54, 6.8, 7.8, 8.5], "optB88-vdW": [0.25, 0.53, 6.9, 7.8, 8.5], "RPBE": [0.24, 0.67, 5.4, 6.6, 7.4], "bonds_at_the_saddle": "Mo–O 2.77 Å", "log10_prefactor": 12.5}, {"step": "Mo(CO)2* → Mo(CO)* + CO*", "times": "3", "note": "Its lowest proposed path had no saddle. Any further barrier is the height of a pose on that path over the lowest one.", "rev-vdW-DF2": [0.11, 8.0, 8.8, 9.3], "r²SCAN+rVV10": [0.18, 0.45, 7.7, 8.5, 9.1], "optB88-vdW": [0.11, 0.44, 7.8, 8.5, 9.1], "RPBE": [0.12, 0.58, 6.2, 7.3, 8.0], "log10_prefactor": 12.4}, {"step": "Mo(CO)* → Mo* + CO*", "times": "3", "rev-vdW-DF2": [0.11, 0.35, 8.3, 8.9, 9.4], "r²SCAN+rVV10": [0.14, 0.35, 8.3, 8.9, 9.4], "optB88-vdW": [0.13, 0.4, 7.9, 8.6, 9.1], "RPBE": [0.18, 0.57, 6.0, 7.0, 7.7], "bonds_at_the_saddle": "Mo–O 2.65 Å", "log10_prefactor": 12.0}, {"step": "3/5 MoSi2(s) → 1/5 Mo3Si(s) + Si*", "reaction_energy_eV": {"rev-vdW-DF2": 0.23, "r²SCAN+rVV10": 0.28, "optB88-vdW": 0.2, "RPBE": 0.29}}, {"step": "CO* → CO(g)", "times": "18", "rev-vdW-DF2": [1.69, 1.69, -1.4, 1.5, 3.6], "r²SCAN+rVV10": [1.72, 1.72, -1.8, 1.2, 3.3], "optB88-vdW": [1.66, 1.66, -1.1, 1.8, 3.8], "RPBE": [1.3, 1.3, 2.7, 4.9, 6.5], "log10_prefactor": 16.3}, {"step": "Mo* → Mo(s)", "times": "3", "reaction_energy_eV": {"rev-vdW-DF2": -1.19, "r²SCAN+rVV10": -1.27, "optB88-vdW": -1.19, "RPBE": -1.09}}, {"step": "3 Mo(s) + Si* → Mo3Si(s)", "reaction_energy_eV": {"rev-vdW-DF2": -0.87, "r²SCAN+rVV10": -1.03, "optB88-vdW": -0.8, "RPBE": -0.95}}]}, {"dose": "SiHCl3", "sum": "1/5 Mo3Si(s) + 2 SiHCl3(g) → 3/5 MoSi2(s) + SiCl4(g) + 2 HCl(g)", "steps": [{"step": "SiHCl3(g) → SiHCl3*", "times": "2", "rev-vdW-DF2": [-0.49, 0.0, 4.8, 4.8, 4.8], "r²SCAN+rVV10": [-0.52, 0.0, 4.8, 4.8, 4.8], "optB88-vdW": [-0.56, 0.0, 4.8, 4.8, 4.8], "RPBE": [0.21, 0.21, -0.8, -0.2, 0.3]}, {"step": "SiHCl3* → SiHCl2* + Cl*", "note": "Its top is the highest of several saddles.", "rev-vdW-DF2": [-1.01, 0.01, 12.0, 12.0, 12.0], "r²SCAN+rVV10": [-0.93, 0.0, 12.0, 12.0, 12.0], "optB88-vdW": [-0.89, 0.02, 11.8, 11.8, 11.9], "RPBE": [-0.76, 0.08, 11.1, 11.3, 11.4], "bonds_at_the_saddle": "Si–Cl 2.04 Å", "log10_prefactor": 12.0}, {"step": "SiHCl3* → SiCl3* + H*", "rev-vdW-DF2": [-0.91, 0.0, 12.1, 12.1, 12.1], "r²SCAN+rVV10": [-0.84, 0.0, 12.2, 12.2, 12.2], "optB88-vdW": [0.02, 11.9, 11.9, 11.9], "RPBE": [-0.56, 0.09, 11.1, 11.3, 11.4], "bonds_at_the_saddle": "Si–H 1.53 Å", "log10_prefactor": 12.1}, {"step": "SiHCl2* → SiHCl* + Cl*", "rev-vdW-DF2": [-0.02, 0.18, 10.6, 10.9, 11.2], "r²SCAN+rVV10": [-0.05, 0.18, 10.6, 10.9, 11.2], "optB88-vdW": [0.02, 0.21, 10.3, 10.7, 10.9], "RPBE": [0.07, 0.21, 10.3, 10.6, 10.9], "bonds_at_the_saddle": "Si–Cl 2.57 Å", "log10_prefactor": 12.5}, {"step": "SiHCl* → SiCl* + H*", "rev-vdW-DF2": [0.21, 0.21, 10.8, 11.3, 11.6], "r²SCAN+rVV10": [0.2, 0.2, 11.0, 11.4, 11.7], "optB88-vdW": [0.26, 0.26, 10.3, 10.8, 11.2], "RPBE": [0.26, 0.26, 10.3, 10.8, 11.2], "bonds_at_the_saddle": "Si–H 2.40 Å", "log10_prefactor": 13.1}, {"step": "SiCl* → Cl* + Si*", "rev-vdW-DF2": [-0.14, 0.24, 10.0, 10.4, 10.7], "r²SCAN+rVV10": [-0.07, 0.36, 8.7, 9.3, 9.8], "optB88-vdW": [-0.07, 0.27, 9.6, 10.1, 10.5], "RPBE": [0.12, 0.39, 8.4, 9.1, 9.6], "bonds_at_the_saddle": "Si–Cl 2.30 Å", "log10_prefactor": 12.5}, {"step": "SiCl3* + Cl* → SiCl4*", "note": "Its top is the highest of several saddles.", "rev-vdW-DF2": [1.21, 1.47, -3.3, -0.5, 1.4], "r²SCAN+rVV10": [1.04, 1.39, -2.5, 0.1, 2.0], "optB88-vdW": [1.14, 1.47, -3.3, -0.5, 1.4], "RPBE": [0.78, 1.41, -2.6, 0.0, 1.9], "bonds_at_the_saddle": "Si–Cl 2.14 Å", "log10_prefactor": 12.4}, {"step": "SiCl4* → SiCl4(g)", "rev-vdW-DF2": [0.43, 0.43, 11.7, 12.3, 12.7], "r²SCAN+rVV10": [0.47, 0.47, 11.3, 11.9, 12.4], "optB88-vdW": [0.54, 0.54, 10.6, 11.3, 11.9], "RPBE": [-0.3, 0.0, 13.0, 13.1, 13.1], "log10_prefactor": 16.1}, {"step": "Cl* + H* → HCl*", "times": "2", "rev-vdW-DF2": [0.87, 0.92, 4.7, 6.5, 7.7], "r²SCAN+rVV10": [0.9, 0.96, 4.3, 6.1, 7.4], "optB88-vdW": [0.83, 0.88, 5.1, 6.8, 8.0], "RPBE": [0.72, 0.74, 6.5, 8.0, 9.1], "bonds_at_the_saddle": "Cl–H 1.33 Å", "log10_prefactor": 14.6}, {"step": "HCl* → HCl(g)", "times": "2", "rev-vdW-DF2": [0.29, 0.29, 11.6, 12.0, 12.2], "r²SCAN+rVV10": [0.32, 0.32, 11.2, 11.7, 12.0], "optB88-vdW": [0.3, 0.3, 11.5, 11.9, 12.2], "RPBE": [-0.12, 0.0, 13.0, 13.1, 13.1], "log10_prefactor": 14.5}, {"step": "1/5 Mo3Si(s) + Si* → 3/5 MoSi2(s)", "reaction_energy_eV": {"rev-vdW-DF2": -0.23, "r²SCAN+rVV10": -0.28, "optB88-vdW": -0.2, "RPBE": -0.29}}]}]}, "competing_reactions": {"fastest_steps_of_each_reactant_and_ligand": {"Mo(CO)6*": [{"step": "Mo(CO)6* → Mo(CO)6(g)", "rev-vdW-DF2": [0.39, 0.39, 13.0, 13.1, 13.1], "r²SCAN+rVV10": [0.51, 0.51, 11.7, 12.5, 13.0], "optB88-vdW": [0.53, 0.53, 11.5, 12.3, 12.8], "RPBE": [-0.34, 0.0, 13.0, 13.1, 13.1], "log10_prefactor": 16.5}, {"step": "Mo(CO)6* → Mo(CO)5* + CO*", "values": "as above"}], "SiHCl3*": [{"step": "SiHCl3* → SiCl3* + H*", "values": "as above"}, {"step": "SiHCl3* → SiHCl2* + Cl*", "values": "as above"}, {"step": "SiHCl3* → SiHCl3(g)", "rev-vdW-DF2": [0.49, 0.49, 11.2, 12.0, 12.5], "r²SCAN+rVV10": [0.52, 0.52, 10.9, 11.7, 12.2], "optB88-vdW": [0.56, 0.56, 10.5, 11.3, 11.9], "RPBE": [-0.21, 0.0, 13.0, 13.1, 13.1], "log10_prefactor": 16.2}], "H2*": [{"step": "H2* → H2(g)", "rev-vdW-DF2": [0.38, 0.38, 11.6, 12.2, 12.5], "r²SCAN+rVV10": [0.45, 0.45, 10.9, 11.5, 12.0], "optB88-vdW": [0.32, 0.32, 12.2, 12.6, 12.9], "RPBE": [0.16, 0.16, 13.0, 13.1, 13.1], "log10_prefactor": 15.5}, {"step": "H2* → 2 H*", "rev-vdW-DF2": [0.2, 0.24, 10.7, 11.1, 11.3], "r²SCAN+rVV10": [0.16, 0.26, 11.1, 11.4, 11.6], "optB88-vdW": [0.27, 0.27, 9.9, 10.4, 10.7], "RPBE": [0.3, 0.3, 9.7, 10.2, 10.6], "bonds_at_the_saddle": "H–H 1.39 Å", "log10_prefactor": 13.2}], "CO*": [{"step": "CO* → CO(g)", "values": "as above"}, {"step": "CO* → C* + O*", "rev-vdW-DF2": [0.68, 2.01, -8.8, -5.2, -2.6], "r²SCAN+rVV10": [0.72, 2.09, -9.7, -5.9, -3.3], "optB88-vdW": [0.7, 2.04, -9.1, -5.4, -2.8], "RPBE": [1.06, 2.32, -12.1, -7.9, -5.0], "bonds_at_the_saddle": "C–O 1.88 Å", "log10_prefactor": 12.5}]}, "the_precursor_alone": {"about": "One dose and purge of the precursor on the clean face at 400 °C, in rev-vdW-DF2's simulation.", "gases_given_off_less_taken_up_per_nm2": {"CO(g)": 0.092, "Mo(CO)6(g)": -0.015}, "left_on_each_nm2": {}, "one_of_its_routes": "Mo(CO)6(g) → Mo(s) + 6 CO(g)", "steps": [{"step": "Mo(CO)6(g) → Mo(CO)6*", "values": "as above"}, {"step": "Mo(CO)6* → Mo(CO)5* + CO*", "values": "as above"}, {"step": "Mo(CO)5* → Mo(CO)4* + CO*", "values": "as above"}, {"step": "Mo(CO)4* → Mo(CO)3* + CO*", "values": "as above"}, {"step": "Mo(CO)3* → Mo(CO)2* + CO*", "values": "as above"}, {"step": "Mo(CO)2* → Mo(CO)* + CO*", "values": "as above"}, {"step": "Mo(CO)* → Mo* + CO*", "values": "as above"}, {"step": "CO* → CO(g)", "times": "6", "values": "as above"}, {"step": "Mo* → Mo(s)", "values": "as above"}]}, "by_thermodynamics": {"about": "Each reactant's most favourable overall reaction by itself or with the film, whatever its rate, among the calculated solids and this network's gases, by rev-vdW-DF2's free energy at 300 °C.", "Mo(CO)6": {"reaction": "9/2 Mo3Si(s) + Mo(CO)6(g) → 1/2 Mo5Si3(s) + 6 Mo2C(s) + 3 SiO2(s)", "electronic energy, and free energy at 200, 300 and 400 °C with each gas at 1 bar, in eV": {"rev-vdW-DF2": [-16.12, -14.36, -13.98, -13.6], "r²SCAN+rVV10": [-16.93, -15.17, -14.79, -14.42], "optB88-vdW": [-16.72, -14.96, -14.59, -14.21], "RPBE": [-11.7, -9.94, -9.56, -9.18]}, "agreement": "The functionals agree on the sign at 300 °C, where they differ by up to 5.23 eV, or 40% of its mean size."}, "SiHCl3": {"reaction": "5/16 Mo3Si(s) + SiHCl3(g) → 3/16 Mo5Si3(s) + 3/4 SiCl4(g) + 1/2 H2(g)", "electronic energy, and free energy at 200, 300 and 400 °C with each gas at 1 bar, in eV": {"rev-vdW-DF2": [-0.18, -0.26, -0.27, -0.28], "r²SCAN+rVV10": [-0.19, -0.27, -0.28, -0.29], "optB88-vdW": [-0.14, -0.21, -0.22, -0.23], "RPBE": [-0.11, -0.18, -0.2, -0.21]}, "agreement": "The functionals agree on the sign at 300 °C, where they differ by up to 0.08 eV, or 33% of its mean size."}, "H2": "none"}, "decomposition_in_the_gas": {"method": "Single points in Gaussian bases in our DFT code, on PBE0-D3(BJ) structures, for the single steps that a search with the learned potential OrbMol-v2 found likeliest. Saddles have transition-state theory's rates, and bonds that break without one a ceiling, from rejoining at every collision. The rates are for 10 Pa of the vapour in 100 Pa of N2, and are forward ones alone, so less is lost where the products rejoin. Surfaces, chains and routes of several steps aren't counted, and can be far faster. Against 5 measured rates of silanes' and aluminium alkyls' eliminations at high pressure, the rates were off by a mean factor of 18.1 in ωB97M-V, 19.8 in PBE0-D3(BJ) and 86.0 in r²SCAN-D4. As free-energy barriers, in ωB97M-V, 8 differences between them of over 0.2 eV (0.68 on average) were 29% off, and 100% had the right sign. So ωB97M-V missed our pass mark (tenfold, with differences under 50% off and 85% right in sign). No transition metal's rate was checked, nor the slowing at low pressure. These rates aren't in the simulation.", "Mo(CO)6": {"fastest_at_400_°C": "Mo(CO)6 → Mo(CO)5 + CO", "log10 of a ceiling on the calculated channels' forward rate per second at 200, 300 and 400 °C": {"ωB97M-V": [1.6, 4.4, 5.6], "PBE0-D3(BJ)": [0.0, 3.2, 5.1], "r²SCAN-D4": [0.0, 3.2, 5.1], "ωB97M(2)": [0.3, 3.5, 5.2], "CCSD(T)": [1.2, 4.1, 5.5]}}, "SiHCl3": {"fastest_at_400_°C": "SiHCl3 → SiCl2 + HCl", "log10 of the calculated channels' forward rate per second at 200, 300 and 400 °C": {"ωB97M-V": [-18.0, -12.5, -8.6], "PBE0-D3(BJ)": [-16.2, -11.0, -7.4], "r²SCAN-D4": [-15.6, -10.5, -7.0], "ωB97M(2)": [-18.8, -13.1, -9.2], "CCSD(T)": [-18.4, -12.8, -8.9]}}, "H2": {"fastest_at_400_°C": "H2 → 2 H", "log10 of a ceiling on the calculated channels' forward rate per second at 200, 300 and 400 °C": {"ωB97M-V": [-39.8, -31.6, -25.8], "PBE0-D3(BJ)": [-38.0, -30.1, -24.5], "r²SCAN-D4": [-39.4, -31.3, -25.6], "ωB97M(2)": [-39.8, -31.6, -25.8], "CCSD(T)": [-40.2, -31.9, -26.1]}}}}, "simulated_growth": {"about": "Simulated every 25 °C. Growth is the metal's atoms a nm² in the last cycle, and counts from 0.15. It's unlimited, as in chemical vapour deposition, if it's over 30 or if a dose of the precursor by itself still deposits over a quarter as much after 200 to 1,900 s of it, on the shared steps, which lack any traps or routes that this cycle's add. That deposit may then still be changing, by tenfold or more. What one reactant deposits otherwise is named at about that share, and etching is a net loss of the metal. Such rates assume an endless supply of gas. Self-limited growth needn't be saturated, since the cycle may clear the residues that stop a reactant by itself. A window is where growth is self-limited, the metal's share of the deposit is within 9 at.% of the film's, the precursor doesn't go on depositing with its residues, and no foreign solid is named. One is named only if it's favoured at the end of every dose (in unlimited growth, of the precursor's), among the elements and the incomplete set of compounds, nearly all binary, that were calculated. The face also has to hold over one atom a nm² of each of its foreign elements, even if only in whole ligands, so a solid may be favoured within a window too. Of several, the one that gains most for each of its atoms is named, though another may be more stable. All four functionals put every checked deposition from a halide, a carbonyl or RuO4 too far uphill, by about half of its enthalpy's mean size, so a lack of growth, or etching, may be false even where they agree.", "doubt": "Any metal from the precursor by itself grows at this compound face's rates, though it would soon cover the face, so such growth may be false. The precursor's carbon has no sink in the model's main runs, so any that stays shuts the face, and limits the growth by assumption. A lack of deposition by the precursor alone, or a window's upper end, is therefore no sign that it's stable. In the other limit, if its carbon can also become graphite with no barrier, which may be too easy, the precursor alone still stops up to 650 °C in rev-vdW-DF2. Other residues, or fragments that don't reach bare C, can still shut the face, so that is no sign of stability either. ", "rev-vdW-DF2": {"outcomes": {"50 to 650 °C": "no growth of Mo3Si"}, "°C": [100, 150, 200, 250, 300, 350, 400], "Mo in a cycle": [0, 0, 0, 0, 0.005, 0.0092, 0.015], "Si in a cycle": [0, 0, 0, 0.0051, 0.0098, 0.017, 0.026], "Mo from the precursor alone, with no sink for its carbon": [0, 0, 0, 0, 0.005, 0.0091, 0.015], "Mo from the precursor alone, if its residues can form solids, and its carbon graphite, with no barrier": [0, 0, 0, 0, 0.005, 0.0091, 0.015], "C left in broken ligands by its first dose": [0, 0, 0, 0, 0, 0, 0], "at_400_°C_where_the_cycles_give_no_growth": {"left_on_each_nm2": {"Si*": 3.0}, "most_limiting_step": "Mo(CO)6* → Mo(CO)5* + CO*, in the dose and purge of Mo(CO)6. Its barrier on the bare face is 0.71 eV. Made ten times faster both ways, it raises the growth a few cycles later from 0.015 to 0.15, the most of 18 tried that pile up no residue. Over the last 20 of 200 more cycles the mean growth is 0.15 with that haste, and 0.015 without."}}, "r²SCAN+rVV10": {"outcomes": {"50 to 650 °C": "no growth of Mo3Si"}, "°C": [100, 150, 200, 250, 300, 350, 400], "Mo in a cycle": [0, 0, 0, 0, 0.0092, 0.016, 0.025], "Si in a cycle": [0, 0, 0, 0.0098, 0.018, 0.032, 0.051], "Mo from the precursor alone, with no sink for its carbon": [0, 0, 0, 0, 0.0091, 0.016, 0.025], "Mo from the precursor alone, if its residues can form solids, and its carbon graphite, with no barrier": [0, 0, 0, 0, 0.0091, 0.016, 0.025], "C left in broken ligands by its first dose": [0, 0, 0, 0, 0, 0, 0], "at_400_°C_where_the_cycles_give_no_growth": {"left_on_each_nm2": {"Si*": 5.5}, "most_limiting_step": "Mo(CO)6* → Mo(CO)5* + CO*, in the dose and purge of Mo(CO)6. Its barrier on the bare face is 0.80 eV. Made ten times faster both ways, it raises the growth a few cycles later from 0.025 to 0.25, the most of 18 tried that pile up no residue. Over the last 20 of 200 more cycles the mean growth is 0.25 with that haste, and 0.025 without."}}, "optB88-vdW": {"outcomes": {"50 to 575 °C": "no growth of Mo3Si", "600 to 650 °C": "unlimited growth"}, "°C": [100, 150, 200, 250, 300, 350, 400], "Mo in a cycle": [0, 0, 0.0052, 0.01, 0.018, 0.029, 0.044], "Si in a cycle": [0.037, 0, 0.01, 0.02, 0.033, 0.048, 0.064], "Mo from the precursor alone, with no sink for its carbon": [0, 0, 0.005, 0.01, 0.018, 0.029, 0.044], "Mo from the precursor alone, if its residues can form solids, and its carbon graphite, with no barrier": [0, 0, 0.005, 0.01, 0.018, 0.029, 0.044], "still_changing_in_the_last_cycle": "50 °C", "C left in broken ligands by its first dose": [0, 0, 0, 0, 0, 0, 0], "at_400_°C_where_the_cycles_give_no_growth": {"left_on_each_nm2": {"Si*": 2.5}, "most_limiting_step": "Mo(CO)6* → Mo(CO)5* + CO*, in the dose and purge of Mo(CO)6. Its barrier on the bare face is 0.79 eV. Made ten times faster both ways, it raises the growth a few cycles later from 0.044 to 0.44, the most of 18 tried that pile up no residue. Over the last 20 of 200 more cycles the mean growth is 0.44 with that haste, and 0.044 without."}}, "RPBE": {"outcomes": {"50 to 650 °C": "no growth of Mo3Si"}, "°C": [100, 150, 200, 250, 300, 350, 400], "Mo in a cycle": [0, 0, 0, 0, 0, 0, -0.0077], "Si in a cycle": [0, 0, 0, 0, 0, 0, 0], "Mo from the precursor alone, with no sink for its carbon": [0, 0, 0, 0, 0, 0, 0], "Mo from the precursor alone, if its residues can form solids, and its carbon graphite, with no barrier": [0, 0, 0, 0, 0, 0, 0], "still_changing_in_the_last_cycle": "100 °C", "C left in broken ligands by its first dose": [0, 0, 0, 0, 0, 0, 0], "at_400_°C_where_the_cycles_give_no_growth": {"left_on_each_nm2": {}}}, "rev-vdW-DF2, if every adsorbate crowds every other": {"50 to 650 °C": "no growth of Mo3Si"}, "rev-vdW-DF2, if a metal atom can join or leave the film with one halogen, as at a kink": {"50 to 650 °C": "no growth of Mo3Si"}}, "one_simulated_cycle": {"about": "Cycle 21 of rev-vdW-DF2's simulation at 400 °C, on each nm². Only the largest amounts are given.", "doses": [{"dose": "Mo(CO)6", "gases_given_off_less_taken_up": {"CO(g)": 0.092, "Mo(CO)6(g)": -0.015}, "left_after_its_purge": {"Si*": 3.0}, "change_in_solids": {}}, {"dose": "SiHCl3", "gases_given_off_less_taken_up": {"SiHCl3(g)": -1800, "SiCl2(g)": 1300, "HCl(g)": 720, "H2(g)": 540, "SiCl4(g)": 540, "SiH2Cl2(g)": 0.11}, "left_after_its_purge": {"Cl*": 2.9, "Si*": 1.9, "SiCl*": 0.052}, "change_in_solids": {"MoSi2(s)": 0.74, "Mo5Si3(s)": -0.15}}, {"dose": "H2", "gases_given_off_less_taken_up": {"HCl(g)": 3.0, "H2(g)": -1.5}, "left_after_its_purge": {"Si*": 3.0}, "change_in_solids": {"MoSi2(s)": -0.72, "Mo5Si3(s)": 0.14}}]}, "simulated_window_up_to_400_°C": {"rev-vdW-DF2": "none", "r²SCAN+rVV10": "none", "optB88-vdW": "none", "RPBE": "none", "agreement": "No functional has one.", "rev-vdW-DF2, if every adsorbate crowds every other": "none", "rev-vdW-DF2, if a metal atom can join or leave the film with one halogen, as at a kink": "none"}}